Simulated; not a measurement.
{"formula": "SiC", "crystal": "3C-SiC", "space_group": "F-43m", "property": "how much a point defect lowers the lattice thermal conductivity", "of": {"defect": "Ag on Si's site", "site": "4a (0, 0, 0)", "charge": 0, "unpaired_electrons": 3, "guest's_distance_from_that_site_in_r²SCAN_Å": 0.0, "masses_amu": {"Ag": 107.9, "Si": 28.1}, "1e20_per_cm3_as_percent_of_the_atoms": 0.1}, "series": ["Defects on Si's site in 3C-SiC, at a charge of 0, as scatterers of heat", "Ag on Si's site in 3C-SiC, at each charge, as a scatterer of heat", "Ag on Si's site in different crystals, at a charge of 0, as a scatterer of heat"], "method": {"programs": "VASP 6.6.1 for the forces, phono3py 4.13 for three-phonon scattering and the Boltzmann equation, FourPhonon 1.3 for four-phonon scattering, and our own scripts for the sum over the three lowest branches, isotope scattering (by Tamura's formula), relaxations, force constants and T-matrix", "steps": ["The defect's spin and starting structure were taken from a separate search of ours in VASP, among several structures.", "It was relaxed in r²SCAN in supercells of 64 and 216 sites, and from r²SCAN's structure in HSE06 and in PBEsol in 64, each at that method's own lattice constants, with its spin held. Since one k-point can distort a defect in the small supercell, r²SCAN relaxed it there with 4 symmetric ones, and the force that one alone then leaves was taken out of the other two methods' relaxations. Its distances and stretching constants are given for the large supercell in r²SCAN, and for the small one in the other two. ", "In each of those, force constants were calculated for the guest and its first neighbours, and for any far-moved or spin-bearing atoms and their neighbours, by moves of ±0.02 Å, with symmetry used for equivalent atoms. In r²SCAN's small supercell that was done for the nearest 17 atoms, out to about the second neighbours, and every method takes the outer ones' part from there. HSE06 and PBEsol take the change from the small supercell to the large one from r²SCAN. Further out, to about 8 Å, the change in the force constants comes from the defect's strain and the pure crystal's third-order constants.", "Each phonon's rate of scattering is the T-matrix's, which holds to all orders for one defect in an endless crystal (after Mingo and others, 2010). It's averaged over the defect's orientations, multiplied by the concentration, and added to the phonon's other rates. A rate that is given for a frequency is a weighted mean over the phonons within about 12% of it, each scaled to it as the fourth power (or within about 20% and as the square, for the pure crystal's). So near a sharp resonance it can be far from the rate at that very frequency. Mass and bonds interfere, so their separate parts don't add up to the whole. A resonance here is a frequency at which one scattering channel's phase shift rises through an odd multiple of π/2, where that channel scatters as strongly as it can. It may be sharp or very broad, and is counted only if the shift goes on by at least 0.1π before it falls back. The shifts are found with the crystal's spectrum smoothed over about 0.2% of its highest frequency, so a resonance that needs a sharper feature of that spectrum, such as a flat band's edge, isn't counted. In 200 tests on coarser grids of frequencies and wavevectors, 96% gave the same result within 3%. In the others the lowest resonance moved by up to 60%, or was found on only one grid.", "The pure crystal was relaxed in each method, at 0 K and with no thermal expansion. HSE06's was relaxed in r²SCAN with the hybrid's change in the forces and stress added, as found in a supercell of 64 atoms.", "Its harmonic force constants come from moving each atom by ±0.02 Å, in r²SCAN in a supercell of 216 atoms. HSE06's and PBEsol's are those, plus the method's own difference from r²SCAN in 64 atoms. Each supercell has one k-point, away from Γ, and a cutoff of 420 eV. The dipoles' long-range part has VASP's Born charges in PBEsol, and the electronic permittivity in r²SCAN from our DFT code. It's multiplied by 1.02 in HSE06 and 0.92 in PBEsol, as fitted to their distant force constants.", "Its third- and fourth-order constants were fitted to the forces in small, randomly shaken supercells, in r²SCAN and in PBEsol. HSE06 has no fit of its own. It takes r²SCAN's, with the third order multiplied by 1.02, the ratio of the two methods' cubic forces in one shaken supercell.", "The conductivity is the lattice's alone, with three-phonon, four-phonon and natural isotope scattering, and is a mean over directions unless one is named. Relaxation times were summed over a mesh of 29,791 wavevectors, except in the three lowest branches, which our own script summed over 6,000 distinct ones that crowd towards Γ. There the three- and four-phonon rates are interpolated, with the three-phonon ones near Γ calculated on meshes two and four times as fine. For longer waves than were calculated, both are taken to fall as the square of the frequency. What the full solution of the Boltzmann equation adds to the relaxation times' result was taken from a mesh of 9,261 wavevectors, and the tunnelling between branches was added."], "known_error": "This method missed our pass mark against measurements at 300 K. For 11 impurities that give few free carriers, r²SCAN's added thermal resistivity is typically off by a factor of 1.6, either way, where the mark was 1.5. The worst three are off by 2.5 to 3, and the conductivity itself typically by 22%. Of 21 pairs of their samples that differ clearly, 15 are in the right order. A twelfth impurity gave no result. The change in the force constants is cut off beyond the nearest atoms, in every method alike. Against r²SCAN's own forces for a frozen sound wave, on ten dopants, that put the bonds' part of the scattering off by about 10% in the middle of the acoustic band, and by a typical factor of 1.5 (2.7 at worst) at the lowest frequencies tested, either way. Against published calculations of 12 defects, r²SCAN's added resistivity is within 40% for nine. For three shallow dopants it's about two to four times smaller than theirs, which we haven't explained."}, "results": {"r²SCAN": {"mean_conductivity_at_300_K_W_per_m_K": {"pure": 477, "1e17 per cm³": 473, "1e18 per cm³": 449, "1e19 per cm³": 364, "1e20 per cm³": 182, "1e21 per cm³": 50.4}, "defects_per_cm3_that_lower_it_by": {"a tenth": 2.2e+18, "half": 5.2e+19}, "with_1e20_defects_per_cm3": {"fall_at_300_K_percent": 62, "added_thermal_resistivity_at_300_K_m_K_per_kW": 3.4, "conductivity_at_300_K_with_part_of_the_scattering_W_per_m_K": {"the change of mass alone": 196, "the change of the bonds alone": 261}, "other_conductivities_W_per_m_K": {"at 200 K": {"pure": 921, "with_defects": 236}, "at 400 K": {"pure": 317, "with_defects": 149}, "at 600 K": {"pure": 190, "with_defects": 110}, "with boundaries that limit free paths to 20 nm, at 300 K": {"pure": 37.9, "with_defects": 29.9}, "with boundaries that limit free paths to 100 nm, at 300 K": {"pure": 115, "with_defects": 65.7}, "with boundaries that limit free paths to 1000 nm, at 300 K": {"pure": 282, "with_defects": 105}}, "below_which_half_of_the_heat_is_carried_by_relaxation_times_at_300_K": {"frequency_THz": {"pure": 5.7}, "free_path_nm": {"pure": 470}}, "mean_scattering_rates_of_phonons_at_300_K_per_ns": {"2 THz": {"by_the_defects": 1.2, "by_their_mass_alone": 0.67, "by_their_bonds_alone": 0.12, "in_the_pure_crystal": 1.9}, "3 THz": {"by_the_defects": 27, "by_their_mass_alone": 5.0, "by_their_bonds_alone": 0.71, "in_the_pure_crystal": 9.2}, "4 THz": {"by_the_defects": 670, "by_their_mass_alone": 33, "by_their_bonds_alone": 3.0, "in_the_pure_crystal": 8.1}, "6 THz": {"by_the_defects": 49, "by_their_mass_alone": 350, "by_their_bonds_alone": 67, "in_the_pure_crystal": 25}, "8 THz": {"by_the_defects": 69, "by_their_mass_alone": 88, "by_their_bonds_alone": 120, "in_the_pure_crystal": 28}, "12 THz": {"by_the_defects": 99, "by_their_mass_alone": 58, "by_their_bonds_alone": 83, "in_the_pure_crystal": 100}}}, "lowest_resonance": {"frequency_THz": 3.8}, "the_guest's_neighbours": [{"to": "4 C", "distance_Å": 2.14, "stretching_constant_eV_per_Å2": 5.8}], "Si's_neighbours_in_the_pure_crystal": [{"to": "4 C", "distance_Å": 1.89, "stretching_constant_eV_per_Å2": 10.0}], "principal_stiffnesses_against_moving_that_atom_alone_eV_per_Å2": {"Ag": [11.5, 11.5, 11.5], "Si in the pure crystal": [26.3, 26.3, 26.3]}}, "HSE06": {"mean_conductivity_at_300_K_W_per_m_K": {"pure": 517, "1e17 per cm³": 512, "1e18 per cm³": 485, "1e19 per cm³": 389, "1e20 per cm³": 187, "1e21 per cm³": 51.2}, "defects_per_cm3_that_lower_it_by": {"a tenth": 2.1e+18, "half": 4.6e+19}, "with_1e20_defects_per_cm3": {"fall_at_300_K_percent": 64, "added_thermal_resistivity_at_300_K_m_K_per_kW": 3.4, "conductivity_at_300_K_with_part_of_the_scattering_W_per_m_K": {"the change of mass alone": 204, "the change of the bonds alone": 271}, "other_conductivities_W_per_m_K": {"at 200 K": {"pure": 986, "with_defects": 241}, "at 400 K": {"pure": 344, "with_defects": 155}, "at 600 K": {"pure": 207, "with_defects": 116}, "with boundaries that limit free paths to 20 nm, at 300 K": {"pure": 39.1, "with_defects": 30.7}, "with boundaries that limit free paths to 100 nm, at 300 K": {"pure": 121, "with_defects": 67.8}, "with boundaries that limit free paths to 1000 nm, at 300 K": {"pure": 305, "with_defects": 109}}, "below_which_half_of_the_heat_is_carried_by_relaxation_times_at_300_K": {"frequency_THz": {"pure": 5.8}, "free_path_nm": {"pure": 510}}, "mean_scattering_rates_of_phonons_at_300_K_per_ns": {"2 THz": {"by_the_defects": 1.3, "by_their_mass_alone": 0.67, "by_their_bonds_alone": 0.13, "in_the_pure_crystal": 1.9}, "3 THz": {"by_the_defects": 29, "by_their_mass_alone": 5.1, "by_their_bonds_alone": 0.76, "in_the_pure_crystal": 8.5}, "4 THz": {"by_the_defects": 640, "by_their_mass_alone": 32, "by_their_bonds_alone": 3.2, "in_the_pure_crystal": 7.4}, "6 THz": {"by_the_defects": 49, "by_their_mass_alone": 350, "by_their_bonds_alone": 80, "in_the_pure_crystal": 22}, "8 THz": {"by_the_defects": 71, "by_their_mass_alone": 88, "by_their_bonds_alone": 120, "in_the_pure_crystal": 28}, "12 THz": {"by_the_defects": 100, "by_their_mass_alone": 58, "by_their_bonds_alone": 84, "in_the_pure_crystal": 91}}}, "lowest_resonance": {"frequency_THz": 3.8}, "the_guest's_neighbours": [{"to": "4 C", "distance_Å": 2.13, "stretching_constant_eV_per_Å2": 6.3}], "Si's_neighbours_in_the_pure_crystal": [{"to": "4 C", "distance_Å": 1.88, "stretching_constant_eV_per_Å2": 10.5}], "principal_stiffnesses_against_moving_that_atom_alone_eV_per_Å2": {"Ag": [11.7, 11.7, 11.7], "Si in the pure crystal": [27.0, 27.0, 27.0]}}, "PBEsol": {"mean_conductivity_at_300_K_W_per_m_K": {"pure": 463, "1e17 per cm³": 458, "1e18 per cm³": 433, "1e19 per cm³": 347, "1e20 per cm³": 172, "1e21 per cm³": 48.5}, "defects_per_cm3_that_lower_it_by": {"a tenth": 2e+18, "half": 4.8e+19}, "with_1e20_defects_per_cm3": {"fall_at_300_K_percent": 63, "added_thermal_resistivity_at_300_K_m_K_per_kW": 3.7, "conductivity_at_300_K_with_part_of_the_scattering_W_per_m_K": {"the change of mass alone": 185, "the change of the bonds alone": 255}, "other_conductivities_W_per_m_K": {"at 200 K": {"pure": 892, "with_defects": 226}, "at 400 K": {"pure": 306, "with_defects": 140}, "at 600 K": {"pure": 182, "with_defects": 103}, "with boundaries that limit free paths to 20 nm, at 300 K": {"pure": 37.5, "with_defects": 29.5}, "with boundaries that limit free paths to 100 nm, at 300 K": {"pure": 113, "with_defects": 64.4}, "with boundaries that limit free paths to 1000 nm, at 300 K": {"pure": 279, "with_defects": 102}}, "below_which_half_of_the_heat_is_carried_by_relaxation_times_at_300_K": {"frequency_THz": {"pure": 5.5}, "free_path_nm": {"pure": 510}}, "mean_scattering_rates_of_phonons_at_300_K_per_ns": {"2 THz": {"by_the_defects": 1.5, "by_their_mass_alone": 0.79, "by_their_bonds_alone": 0.13, "in_the_pure_crystal": 2.6}, "3 THz": {"by_the_defects": 39, "by_their_mass_alone": 6.3, "by_their_bonds_alone": 0.77, "in_the_pure_crystal": 8.7}, "4 THz": {"by_the_defects": 490, "by_their_mass_alone": 45, "by_their_bonds_alone": 3.2, "in_the_pure_crystal": 7.2}, "6 THz": {"by_the_defects": 49, "by_their_mass_alone": 270, "by_their_bonds_alone": 87, "in_the_pure_crystal": 25}, "8 THz": {"by_the_defects": 81, "by_their_mass_alone": 78, "by_their_bonds_alone": 110, "in_the_pure_crystal": 32}, "12 THz": {"by_the_defects": 110, "by_their_mass_alone": 60, "by_their_bonds_alone": 87, "in_the_pure_crystal": 100}}}, "lowest_resonance": {"frequency_THz": 3.7}, "the_guest's_neighbours": [{"to": "4 C", "distance_Å": 2.11, "stretching_constant_eV_per_Å2": 6.6}], "Si's_neighbours_in_the_pure_crystal": [{"to": "4 C", "distance_Å": 1.89, "stretching_constant_eV_per_Å2": 10.1}], "principal_stiffnesses_against_moving_that_atom_alone_eV_per_Å2": {"Ag": [11.9, 11.9, 11.9], "Si in the pure crystal": [25.2, 25.2, 25.2]}}}, "agreement": "At 300 K, 1e20 of these defects per cm³ lower the mean conductivity by 62% in r²SCAN, 64% in HSE06 and 63% in PBEsol. So the methods agree closely on the added resistivity, whose largest value is 1.07 times the smallest. Beside that of the Si that it replaces, the guest's mean stiffness is 56% lower in r²SCAN, 57% lower in HSE06 and 53% lower in PBEsol. In every method the change of mass alone scatters more than that of the bonds. The lowest resonance is at 3.8 THz in r²SCAN, 3.8 THz in HSE06 and 3.7 THz in PBEsol.", "structure": {"host": {"cell_in_Å": {"r²SCAN": {"a": 4.354}, "HSE06": {"a": 4.344}, "PBEsol": {"a": 4.358}}, "sites_in_r²SCAN": [["Si", "4a", 0.0, 0.0, 0.0], ["C", "4c", 0.25, 0.25, 0.25]], "starting_structure": "a measured one from the Crystallography Open Database"}, "the_guest's_place_in_r²SCAN_as_fractions_of_the_cell": [0.0, 0.0, 0.0], "nearby_atoms_in_r²SCAN_in_Å_from_the_guest_with_x_along_a_and_y_in_the_plane_of_a_and_b": [["Ag", 0.0, 0.0, 0.0], ["C", 1.23, 1.23, 1.24], ["C", -1.24, -1.24, 1.24], ["C", -1.24, 1.23, -1.23], ["C", 1.23, -1.24, -1.23], ["Si", 2.2, 2.2, 0.0], ["Si", -2.2, -0.01, -2.2], ["Si", 0.0, 2.2, -2.2], ["Si", 2.2, -0.01, 2.2], ["Si", 2.2, -2.2, 0.01], ["Si", -0.01, -2.2, -2.2], ["Si", 2.2, 0.0, -2.2], ["Si", -2.2, 2.2, 0.01], ["Si", -0.01, 2.2, 2.2], ["Si", -2.2, -2.2, 0.0], ["Si", 0.0, -2.2, 2.2], ["Si", -2.2, 0.0, 2.2]]}, "notes": {"on all the methods": ["These values are for this defect alone, spread at random, with no clusters or precipitates. The higher concentrations may be far more than the crystal can dissolve.", "Scattering by the defect's spin, or by its hopping between equivalent distortions, is left out.", "Spin–orbit coupling is left out.", "In r²SCAN, the added resistivity at 1e20 per cm³ changes by 6.4% without the finest mesh of wavevectors, by relaxation times, and by 0.89% if the second neighbours' own force constants come from the strain alone.", "In the small supercell, one k-point leaves a force of up to 0.21 eV/Å in r²SCAN on the structure that was relaxed with several. So the defect feels its periodic images strongly there, and the other methods' differences from r²SCAN are less sure.", "The pure crystal's own force constants and scattering rates were calculated once beforehand, in 93 core-hours, which the runs below leave out."]}, "run_times": ["r²SCAN relaxation in VASP, 2 runs (64 to 216 atoms): 391 to 1,178 s each on 32 vCPUs (AMD EPYC, Intel Xeon).", "r²SCAN relaxation in VASP (64 atoms): 95 s on 16 vCPUs (AMD EPYC).", "r²SCAN force constants in VASP (64 atoms): 734 s on 16 vCPUs (AMD EPYC).", "the change in the force constants, and the supercell's stability, 4 runs: 2 s each on 4 vCPUs (AMD EPYC, Intel Xeon).", "r²SCAN force constants in VASP, 2 runs (216 atoms): 1,439 to 2,944 s each on 32 vCPUs (AMD EPYC).", "the T-matrix, and the Boltzmann equation in phono3py, 3 runs: 318 to 336 s each on 16 vCPUs (Intel Xeon).", "the scattering's phase shifts, for any resonances, 3 runs: 84 to 112 s each on 16 vCPUs (AMD EPYC, Intel Xeon).", "HSE06 relaxation in VASP (64 atoms): 352 s on 16 vCPUs (AMD EPYC).", "HSE06 single point, with the orbitals' phases, in VASP (64 atoms): 259 s on 16 vCPUs (AMD EPYC).", "HSE06 force constants in VASP (64 atoms): 1,568 s on 16 vCPUs (AMD EPYC).", "PBEsol relaxation in VASP (64 atoms): 99 s on 16 vCPUs (Intel Xeon).", "PBEsol force constants in VASP (64 atoms): 284 s on 16 vCPUs (AMD EPYC)."]}